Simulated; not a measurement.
{"formula": "Sr3IrO6", "space_group": "R-3", "property": "surface energy and band edges", "of": {"face": "(1 1 -2 0)", "termination": "half a plane of Sr, with SrO2 at 0.89 Å beneath it as cut"}, "method": {"name": "r²SCAN on a slab", "program": "dft"}, "notes": ["The cut leaves half of one plane on each side, and a face that ends in a whole plane can have very different values.", "The cut breaks 18.5 Sr–O (2.47 to 2.57 Å) bonds per nm², for the two new faces together.", "The slab is bare and stoichiometric. A learned potential (PET-OMat) chose its cut and starting positions, from which r²SCAN relaxed it.", "The values leave out spin–orbit coupling.", "The remaining notes are on the crystal's structure and ground state.", "With spin–orbit coupling a gap in r²SCAN is usually too narrow, so it needn't be nearer the real one than the gap without.", "The magnetic orders were compared without spin–orbit coupling, which is strong on Ir, and can change which is lowest.", "r²SCAN can choose the wrong magnetic order, or give one to a crystal that really has none."], "caution": "Some of these results are doubtful; see the notes after them.", "structure": {"cell": {"a": 9.841, "c": 11.389}, "sites": [["Sr", "18f", 0.0409, 0.27, 0.2039], ["Ir", "3a", 0, 0, 0], ["Ir", "3b", 0, 0, 0.5], ["O", "18f", 0.0261, 0.1724, 0.9014], ["O", "18f", 0.0255, 0.1768, 0.4059]], "relaxed_in": "r²SCAN", "starting_structure": "a calculated one from the Alexandria database", "slab": {"atoms": 60, "thickness_A": 14.8, "surface_cell": {"a": 6.83, "b": 9.48, "gamma": 93.1}}}, "values": {"surface_energy_J_per_m2": null, "ionisation_energy_eV": null, "electron_affinity_eV": null}, "ground_state": {"method": "r²SCAN", "program": "dft", "energy_above_hull_meV_per_atom": 38, "magnetic_order": "ferrimagnetic"}, "notes_on_the_results": {"notes": ["Those differ slightly, which adds to the error of any difference between the runs, and can by itself fail a check.", "More than 3.5 Å below the face, neighbouring atoms move 1.4 Å against each other as the slab relaxes, so it may no longer be a piece of this crystal. So its figures are unreliable, and none is given as a value.", "The remaining notes are on the crystal's structure and ground state.", "The crystal lies 38 meV per atom above another structure of this formula, one built by analogy with a form of Sr₃WO₆, in space group P1.", "Its opposed Ir moments are equal, as in an antiferromagnet, and it counts as ferrimagnetic only because no symmetry relates their sites.", "Without a U, the gap in r²SCAN of a compound with moments on an open d shell can be several times too narrow."], "on_the_method": {"known_error": "None applies, since it gives no value."}}, "run_times": {"this_property": ["The learned potential PET-OMat, first guess at the structure, which DFT may not use (20 atoms): 10 s on 4 vCPUs (AMD EPYC).", "The learned potential PET-OMat, screening and relaxations of candidate slabs, 4 runs: from 1.7 min (at most 96 atoms, 1 face) to 5.6 min (at most 96 atoms, 12 faces) on 16 vCPUs (AMD EPYC), summing to 17 min.", "r²SCAN relaxation in a fixed cell, 6 runs (spin-polarised, cell with vacuum): from 1.7 min (60 atoms, 12 k-points, 5 steps) to 6.8 min (120 atoms, 8 k-points, 6 steps) on 16 vCPUs (AMD EPYC), summing to 22 min.", "r²SCAN single point, 22 runs (spin-polarised): from 11 s (20 atoms, 5×5×5 k-mesh) to 16 min (100 atoms, 48 k-points, cell with vacuum) on 16 vCPUs (AMD EPYC), summing to 78 min.", "r²SCAN single point with band energies, 4 runs (spin-polarised): from 8 s (20 atoms, 54 k-points, bands at 1 k-point) to 8.1 min (120 atoms, 15 k-points, bands at 17 k-points, cell with vacuum) on 16 vCPUs (AMD EPYC), summing to 19 min.", "r²SCAN single point with band energies (20 atoms, 3×3×3 k-mesh, bands at 1 k-point, spin-polarised): 12 s on 4 vCPUs (AMD EPYC).", "HSE06 single point with band energies (20 atoms, 3×3×3 k-mesh, bands at 3 k-points, spin-polarised): 40 s on 16 vCPUs (AMD EPYC).", "HSE06 single point, 3 runs (6 k-points, spin-polarised, cell with vacuum): from 5.1 min (60 atoms) to 22 min (80 atoms) on 16 vCPUs (AMD EPYC), summing to 35 min.", "r²SCAN relaxation in a fixed cell, with its SCF unconverged (80 atoms, 8 k-points, spin-polarised, cell with vacuum, 5 steps): 39 min on 16 vCPUs (AMD EPYC).", "r²SCAN relaxation in a fixed cell (80 atoms, 8 k-points, spin-polarised, cell with vacuum, 18 steps): 3.7 h on 32 vCPUs (AMD EPYC).", "Together these used 176 vCPU-hours.", "These runs were for 6 cuts of its faces together."]}}